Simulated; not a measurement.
{"subject": "a clean grain boundary", "material": "Au (fcc)", "boundary": "Σ59 (553)[1-10] symmetric tilt boundary", "method": "Plane-wave PAW DFT in our DFT code, at 0 K, without vibrations or spin–orbit coupling. The cell is a periodic bicrystal of 46 atoms, with two equivalent boundaries about 13 Å apart. r²SCAN relaxed its atoms (to 0.01 eV/Å, from a shaken start in place of the program's test for saddles) and its third vector, with the other two held at r²SCAN's bulk lattice. The boundary's energy is the bicrystal's excess over the perfect crystal, on the same k-points in the plane. The work of separation is the energy to part one boundary into two faces in the same repeat, so it has no plastic work and no larger reconstruction. The faces are as the cut leaves them, and may keep part of the boundary. r²SCAN relaxed the faces on a coarser mesh, and their energy is on the bicrystal's. The values in PBEsol and RPBE are single points on r²SCAN's structures, scaled evenly to each method's own bulk volume. The bicrystal's mesh has 104 k-points, a Gaussian smearing of 0.15 eV is extrapolated to none, and the smooth cutoff's middle is 450 eV in r²SCAN, 450 eV in PBEsol and 450 eV in RPBE. The search for lower electronic states was on for these energies.", "search": "Potentials only proposed the structures. 4,604 trials, many with annealing, varied the grains' slide and the boundary's number of atoms, in repeats of up to 2 coincidence cells. Most ran on the learned potential NEP89, and the learned potential PET-MAD ranked the best. The first two searches, which were independent, ended on the same energy. r²SCAN relaxed 4 candidates, and this is the lowest that ended soundly, or the simplest within 0.003 J/m² plus 0.7% of it. The cut is the weakest that the potential found among 27 flat and wavy ones.", "lab_check": "This sort missed its lab check, of clean boundaries in metals. The median of three of our higher-energy boundaries stood for a polycrystal. The energies were measured hot, and ours are at 0 K. Works of separation are unchecked.", "our_tests": "These are of samples from all our crystals. Of 62 boundaries searched again, about three times as long and from other seeds, 4 fell by 3 to 5% in energy and no other by over 1%. In 30, grains 1.7 times as thick changed the energy by 1.3% on average (at most 6.5%), and the excess volume by 0.03 Å (10% of its mean). Relaxing 13 again, with no symmetry and the program's own tolerances and test for saddles, left 12 within 0.5%, while one grain of the other transformed. On six, VASP's r²SCAN was within 3% of our DFT code's in the work of separation, and in the energy within 4%, or 0.003 J/m² for a twin of 0.02.", "geometry": {"relation": "The upper grain is the lower one turned by 180° about the boundary's normal.", "disorientation_deg": 46.0, "lower_grain's_directions": {"x": "[1-10]", "y": "[3 3 -10]"}, "r²SCAN_lattice_constants_A": [4.124, 4.124, 4.124], "in_series": ["symmetric tilt about [1-10], at 134.0° (the tilt angle, which is 0° on (001))"]}, "boundary_energy_J_m2": {"r²SCAN": 0.349, "PBEsol": 0.483, "RPBE": 0.278}, "work_of_separation_J_m2": {"r²SCAN": 1.5, "PBEsol": 1.67, "RPBE": 0.82}, "agreement": "The methods agree on the sign of the boundary's energy, and span 59% of r²SCAN's value. The methods agree on the sign of the work of separation, and span 57% of r²SCAN's value.", "r²SCAN_plain_faces": {"about": "r²SCAN relaxed the perfect crystal's slab, 14 Å thick or more and in its smallest repeat, at the flat cut on this plane that the potential found weakest. Where the grains' planes differ, it's the mean of their two slabs. The work to those faces is the work of that cleaving less the boundary's energy.", "work_of_cleaving_the_perfect_crystal_J_m2": 1.88, "work_of_separation_to_those_faces_J_m2": 1.53}, "r²SCAN_form": {"about": "A bond joins atoms within 3.52 Å. An atom is disturbed if its nearest shells, of twelve or more atoms, lie, as a root mean square, over a tenth of the shortest bond from their places in either grain. A hole's radius is the distance from its middle to the nearest nucleus. Counts are for one boundary.", "excess_volume_A3_per_A2": 0.35, "repeat_in_coincidence_cells": 1, "repeat's_area_A2": 32.7, "the_boundary's_plane_is": "no mirror or glide plane", "disturbed_atoms_per_nm2": 30.6, "net_bonds_missing_per_nm2": 18.4, "bonds_cut_in_separation_per_nm2": 27.6, "shortest_distances_A": {"bicrystal": {"Au–Au": 2.73}, "bulk": {"Au–Au": 2.92}}, "roomiest_hole's_radius_A": {"bicrystal": 2.28, "bulk": 2.06}}, "r²SCAN_sites": {"about": "The 12 most disturbed of the boundary's unlike sites, and then the bulk's.", "columns": ["element", "height_over_the_boundary_A", "in_each_repeat", "bonds", "shortest_bond_A", "mean_bond_A", "voronoi_volume_A3", "bader_charge_e"], "rows": [["Au", -0.79, 1, 10, 2.73, 2.84, 17.7, -0.03], ["Au", 0.43, 1, 10, 2.76, 2.87, 18.4, -0.02], ["Au", 1.72, 1, 11, 2.84, 2.95, 19.2, 0.01], ["Au", 1.58, 1, 12, 2.8, 2.91, 17.4, 0.0], ["Au", -1.99, 1, 11, 2.87, 2.92, 18.6, 0.0], ["Au", -1.51, 1, 10, 2.76, 2.88, 19.1, 0.0], ["Au", 1.08, 1, 10, 2.75, 2.89, 19.1, 0.0], ["Au", -0.8, 1, 12, 2.83, 2.99, 18.9, 0.0], ["Au", -2.66, 1, 11, 2.81, 2.9, 18.5, -0.01], ["Au", 2.39, 1, 11, 2.84, 2.91, 18.6, 0.0], ["Au", -3.31, 1, 12, 2.73, 2.95, 17.9, 0.0], ["Au", 4.15, 1, 12, 2.8, 2.94, 17.9, 0.01], ["Au", "bulk", null, 12, 2.92, 2.92, 17.5, 0.0]]}, "r²SCAN_other_forms": [{"repeat_in_coincidence_cells": 1, "boundary_energy_J_m2": 0.374, "excess_volume_A3_per_A2": 0.37}], "r²SCAN_structure": {"about": "The relaxed bicrystal, in Cartesian Å. One boundary lies at z = 12.70, and the other at about 0.", "cell": [[2.916, 0.0, 0.0], [-1.458, 11.201, 0.0], [0.0, 0.0, 25.406]], "atoms": ["Au 0.73 4.38 0.43", "Au -0.73 6.77 1.08", "Au 0.73 9.28 1.58", "Au 0.73 0.56 1.72", "Au 2.19 2.90 2.39", "Au 0.73 5.36 3.15", "Au -0.73 7.90 3.73", "Au 0.73 10.39 4.15", "Au 0.73 1.62 4.54", "Au 2.19 4.05 5.22", "Au 0.73 6.53 5.81", "Au -0.73 9.02 6.37", "Au 2.19 0.28 6.78", "Au 0.73 2.74 7.30", "Au 2.19 5.22 7.94", "Au 0.73 7.67 8.50", "Au -0.73 10.14 9.05", "Au 2.19 1.37 9.39", "Au 0.73 3.92 10.04", "Au -0.73 6.31 10.71", "Au 0.73 8.78 11.20", "Au -0.73 11.10 11.91", "Au 2.19 2.42 11.91", "Au 0.73 6.82 13.14", "Au 2.19 4.43 13.78", "Au 0.73 1.93 14.29", "Au 0.73 10.65 14.43", "Au -0.73 8.30 15.09", "Au 0.73 5.84 15.85", "Au 2.19 3.30 16.43", "Au 0.73 0.81 16.86", "Au 0.73 9.58 17.25", "Au -0.73 7.15 17.93", "Au 0.73 4.67 18.51", "Au 2.19 2.18 19.08", "Au -0.73 10.92 19.48", "Au 0.73 8.46 20.00", "Au -0.73 5.98 20.64", "Au 0.73 3.53 21.20", "Au 2.19 1.06 21.76", "Au -0.73 9.84 22.10", "Au 0.73 7.28 22.74", "Au 2.19 4.90 23.42", "Au 0.73 2.42 23.90", "Au 2.19 0.10 24.61", "Au -0.73 8.78 24.61"]}, "run_times": ["search for the boundary's low forms, on the learned potential NEP89 (in LAMMPS) and the learned potential PET-MAD, 2 runs: 357 to 763 s each on 16 vCPUs (Intel Xeon).", "r²SCAN relaxation of the bulk, in our DFT code (1 atoms): 11 s on 16 vCPUs (AMD EPYC).", "r²SCAN relaxation of one form of the boundary, with single points of it and of the perfect crystal, in our DFT code, 4 runs (46 atoms): 183 to 564 s each on 16 vCPUs (AMD EPYC, Intel Xeon).", "r²SCAN single points of the bicrystal and the perfect crystal, in our DFT code, 2 runs (24 to 46 atoms): 573 to 3,767 s each on 16 vCPUs (AMD EPYC, Intel Xeon).", "search for the weakest cut, on the learned potential PET-MAD (46 atoms): 48 s on 16 vCPUs (AMD EPYC).", "r²SCAN relaxation and single point of the cleaved cell, in our DFT code, 2 runs (27 to 46 atoms): 415 to 476 s each on 16 vCPUs (AMD EPYC, Intel Xeon).", "PBEsol relaxation of the bulk, in our DFT code (1 atoms): 11 s on 16 vCPUs (AMD EPYC).", "PBEsol single points of the bicrystal and the perfect crystal, in our DFT code (24 atoms): 458 s on 16 vCPUs (Intel Xeon).", "PBEsol single point of the cleaved cell, in our DFT code (46 atoms): 429 s on 16 vCPUs (AMD EPYC).", "RPBE relaxation of the bulk, in our DFT code (1 atoms): 11 s on 16 vCPUs (AMD EPYC).", "RPBE single points of the bicrystal and the perfect crystal, in our DFT code (24 atoms): 506 s on 16 vCPUs (Intel Xeon 6975P-C).", "RPBE single point of the cleaved cell, in our DFT code (46 atoms): 330 s on 16 vCPUs (Intel Xeon).", "search for the perfect crystal's weakest flat cut, on the learned potential PET-MAD (27 atoms): 35 s on 8 vCPUs (AMD EPYC)."]}